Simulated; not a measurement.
{"formula": "C20H24CuN18O8", "space_group": "P-1", "property": "vacancy", "of": {"defect": "C vacancy", "site": ["C", "2i", 0.4189, 0.7364, 0.3472], "charge": 0}, "method": {"name": "r²SCAN+rVV10 supercell, relaxed in a fixed cell", "program": "dft", "known_error": "In 25 pure metals the vacancy's energy was 0.3 eV from the measured one on average and up to 1.1 eV off, and five vacancies other than O's in compounds with a gap were 0.2 to 1.1 eV too low; no alloy or metallic compound was checked, and of magnetic compounds only two oxides, whose O vacancies were 0.3 and 0.9 eV too high."}, "notes": ["It is in a ferromagnetic supercell of 142 atoms that repeats every 10.2 Å.", "Only the neutral defect was calculated, though in a crystal with a gap a charged one may cost less.", "An element's sites are numbered in the order in which the structure lists them.", "The remaining notes are on the crystal's structure and ground state.", "Without a U, the gap in r²SCAN+rVV10 of a compound with moments on an open d shell can be several times too narrow.", "r²SCAN+rVV10 can choose the wrong magnetic order, or give one to a crystal that really has none."], "caution": "Some of these results are doubtful; see the notes after them.", "structure": {"cell": {"a": 7.737, "b": 9.461, "c": 10.692, "alpha": 76.54, "beta": 67.53, "gamma": 71.57}, "sites": [["Cu", "1a", 0, 0, 0], ["C", "2i", 0.1268, 0.5048, 0.6436], ["C", "2i", 0.1617, 0.3778, 0.5845], ["C", "2i", 0.2056, 0.6234, 0.5667], ["C", "2i", 0.2335, 0.8099, 0.1796], ["C", "2i", 0.2769, 0.3685, 0.4485], ["C", "2i", 0.3029, 0.2368, 0.3816], ["C", "2i", 0.3252, 0.613, 0.4312], ["C", "2i", 0.3619, 0.485, 0.3732], ["C", "2i", 0.4014, 0.8426, 0.821], ["C", "2i", 0.4189, 0.7364, 0.3472], ["O", "2i", 0.0637, 0.2399, 0.9252], ["O", "2i", 0.2255, 0.5497, 0.9212], ["O", "2i", 0.3058, 0.4792, 0.1046], ["O", "2i", 0.3774, 0.3184, 0.966], ["N", "2i", 0.1707, 0.9402, 0.1124], ["N", "2i", 0.2108, 0.9651, 0.7072], ["N", "2i", 0.2099, 0.0474, 0.1536], ["N", "2i", 0.2237, 0.9256, 0.8341], ["N", "2i", 0.3027, 0.4497, 0.9976], ["N", "2i", 0.2945, 0.9864, 0.2425], ["N", "2i", 0.3101, 0.838, 0.2606], ["N", "2i", 0.373, 0.9092, 0.6194], ["N", "2i", 0.4943, 0.8323, 0.6886], ["H", "2i", 0.0431, 0.6863, 0.0205], ["H", "2i", 0.0399, 0.5094, 0.7502], ["H", "2i", 0.1021, 0.2845, 0.6453], ["H", "2i", 0.1762, 0.249, 0.9396], ["H", "2i", 0.1782, 0.7226, 0.6127], ["H", "2i", 0.2277, 0.7006, 0.1689], ["H", "2i", 0.2346, 0.2717, 0.3032], ["H", "2i", 0.2421, 0.1494, 0.4555], ["H", "2i", 0.4265, 0.8078, 0.4105], ["H", "2i", 0.4586, 0.4759, 0.2688], ["H", "2i", 0.4662, 0.791, 0.8998], ["H", "2i", 0.4364, 0.3095, 0.7211]], "relaxed_in": "r²SCAN+rVV10", "starting_structure": "a measured one from the Crystallography Open Database"}, "values": {"formation_energy_with_its_atom_put_in_its_element_eV": 0.13, "the_same_with_no_atom_moved_eV": 8.71, "element_as": "graphite (space group P6_3/mmc)", "change_of_net_moment_muB": 0.0}, "ground_state": {"method": "r²SCAN+rVV10", "program": "dft", "energy_above_hull_meV_per_atom": 383, "magnetic_order": "ferromagnetic", "kind_of_order_is_decided_in_this_method": false}, "notes_on_the_results": {"notes": ["Of the sites that DFT relaxed, the cheapest is C10.", "Relaxing moves the nearest atoms: 2 H by between 0.15 Å inwards and 0.15 Å outwards. That counts only the distance from the site, and the whole move is up to 1.92 Å. The distances that shorten by 0.4 Å or more, to under 3.6 Å, are 1 H–N from 2.07 to 1.02 Å, 1 C–H from 2.16 to 1.09 Å, 1 C–H from 2.94 to 2.11 Å, 1 C–H from 3.38 to 2.14 Å, 1 C–H from 2.66 to 2.15 Å, 1 H–N from 2.96 to 2.07 Å and 27 more, which may include new bonds. Further out, 1 C and 1 H move by 0.7 Å.", "The crystal's gap in r²SCAN+rVV10 is 1.59 eV, and the vacancy leaves no level deep in it, and no free electrons or holes. Its filled levels lie in the valence band or near it, so any electrons that it frees lie that low, which doesn't rule out a deep donor.", "A learned potential (PET-OMat) finds the crystal itself ready to distort, which may be its own error, so DFT started from the undistorted crystal. Other minima weren't looked for, and one may be lower. Also relaxed: C6, 0.02 eV higher (its largest move is H's 2.53 Å and its shortest new contact is H–N at 1.01 Å); C9, 1.13 eV higher (its largest move is N's 1.60 Å, its shortest new contact is H–N at 1.06 Å and its highest filled level lies about 0.8 eV above the valence band); C5, 1.21 eV higher (its largest move is H's 2.09 Å and its shortest new contact is C–C at 1.49 Å); C4, 1.23 eV higher; C7, 3.46 eV higher; C1, 4.20 eV higher; C3, 4.20 eV higher; C2, 4.40 eV higher; C8, 4.67 eV higher.", "The crystal lies above a mixture that has elemental C, so C's chemical potential in it may be above the element's, which would raise the energy by as much.", "The remaining notes are on the crystal's structure and ground state.", "Its volume ends 5% smaller than in the measured structure from which it began. The calculation leaves out thermal and zero-point expansion.", "The magnetic order is undecided, since the lowest states are too close to rank with confidence. The spins lie 7.7 Å or more apart and hardly couple, so they would be paramagnetic at all but the lowest temperatures."]}, "run_times": {"this_property": ["Choice of a supercell: 2 s on 16 vCPUs (Intel Xeon).", "The learned potential PET-OMat, relaxations of a supercell with a vacancy (141 atoms, 10 defect positions): 6.0 min on 16 vCPUs (AMD EPYC).", "r²SCAN+rVV10 relaxation in a fixed cell, 11 runs (6 k-points, spin-polarised): from 95 s (142 atoms, 10 steps) to 5.9 min (141 atoms, 28 steps) on 16 vCPUs (AMD EPYC), summing to 42 min.", "r²SCAN+rVV10 single point, 5 runs (spin-polarised): from 16 s (71 atoms, 12 k-points) to 2.0 min (141 atoms, 18 k-points) on 16 vCPUs (AMD EPYC), summing to 5.3 min.", "Together these used 14 vCPU-hours.", "Its runs, timed or not, include those on the perfect crystal, but not any shared ones behind its element's energy."]}}